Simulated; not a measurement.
{"property": "core-level binding energies and their shifts (XPS)", "surface": "bare Mo(110)", "species": "Ta(NMe2)5 (pentakis(dimethylamido)tantalum), after a reaction on the surface. It is split into C8H24N4Ta (bonded to the surface's Mo) and C2H6N (bonded to the surface's Mo). Within the adsorbate 1 Ta–N bond opened.", "series": ["Core levels of the products of the adsorption of compounds of Ta on bare Mo(110), changing the ligands", "Core levels of the products of the adsorption of Ta(NMe2)5 on the close-packed faces of bare metals, changing the metal", "Core levels of the products of the adsorption of Ta(NMe2)5 on the metals, nitrides and oxides that meet in selective deposition, changing the surface"], "slab": "The slab was cut from the bulk crystal, with 4 atomic layers. The lowest 2 are held at the bulk's places. Here its cell has 64 Mo, Ta, 10 C, 5 N and 30 H in all, on 1.12 nm², which makes 0.89 of the added species per nm².", "definition": "A binding energy is the energy that takes one electron out of that atom's core shell, with the other electrons relaxed and the nuclei held, as in the main line of an X-ray photoelectron spectrum (XPS). It counts from the Fermi level. For a shift from a gas, the clean face's work function is added. A shift is this line less the other, so that a positive one is a higher binding energy. Its initial-state part is the change in the depth of the shell's Kohn–Sham level without a hole, and its final-state part is the rest, which is negative where the hole is better screened. Satellites, multiplets and vibrations are left out.", "method": "Plane-wave PAW DFT in VASP 6.6.1, in r²SCAN, RPBE and PBEsol, all on that one structure, with a cutoff of 450 eV, real-space projectors, Gaussian smearing of 0.15 eV, a Γ-centred 3×3 mesh, and the Coulomb kernel cut off across the vacuum. The PAW files are Mo_sv, Ta_pv, C, N_GW and H. Each energy is the difference of two self-consistent total energies, with and without the hole (ΔSCF). The hole is spherical and has no spin, and the rest of the core is frozen. The runs have no spin. The electron goes to the Fermi level. Our own classical correction, for a charge and its mirror image with the calculated dipole, takes out the repulsion of the hole's periodic images. Charges are Bader's, from critic2, and count the hole's own. They're only a rough guide to a shift, since a hole makes its atom's basin swell, and the border between two atoms of one element moves easily. So a species' gain of Bader electrons overstates what the hole draws from the slab, most of all where its atom is bonded to the surface. A bond here is a distance within about 0.4 Å of the sum of two covalent radii.", "scale": "The calculation gives only differences, so each functional is made to match one measured line of each element, which no shift depends on: Ta 4f7/2 at 21.6 eV from the Fermi level in tantalum (as given by the X-Ray Data Booklet); N 1s at 405.52 eV in NH3 gas (as given by Jana and Herbert, 2023); C 1s at 290.84 eV in CH4 gas (as given by Wang and Chong, 2025); Mo 3d5/2 at 227.9 eV from the Fermi level in molybdenum (as given by the X-Ray Data Booklet).", "known_errors": "Our lab check was on faces of metals, clean and with atoms or small molecules. r²SCAN missed 19 measured shifts of the substrate's own top atoms by 0.07 eV on average, or 20% of their mean size (RPBE by 0.06 eV and PBEsol by 0.06 eV), and by 0.1 at most, and had the right sign in 15 of the 15 of 0.2 eV or more. It missed 34 binding energies by 0.20 eV on average, or 0.05% (RPBE by 0.26 eV and PBEsol by 0.27 eV), and by 0.7 at most. In a change of those from one species or surface to another it missed by 0.29 eV, or 23% of the changes' mean size. That met our own marks. It had no case like this one, with such a species on this sort of substrate, so these values' errors may be larger. A transition metal's own line in a compound is less sure: r²SCAN missed 6 measured shifts of Ti, Cr, Fe and Co between gases by 0.45 eV on average, or 18% (HSE06 by 0.30 eV). The scale of Ta is set in a metallic crystal, and carries over to other materials less well. On such scales r²SCAN's binding energies of gases were off from measurements by -0.1 to +0.1 eV for Sn, -1.2 to -0.3 eV for Ti, -1.1 to -0.3 eV for Cr, +0.3 to +0.4 eV for Fe and +0.2 to +0.9 eV for Co (at most 0.3%), and no other element was tested. A distance between such a line and another element's has that error too, and shifts between like compounds should be surer. On the molecules by which we chose the PAW files, r²SCAN's shifts differed on average from those of all-electron PySCF, whose whole core relaxes, by 0.19 eV for Ta (6%; 3 molecules; 0.07 eV in the final-state part alone), 0.04 eV for N (1%; 8 molecules; 0.02 eV in the final-state part alone), 0.05 eV for C (1%; 10 molecules; 0.03 eV in the final-state part alone) and 0.17 eV for Mo (3%; 4 molecules; 0.04 eV in the final-state part alone). In tests on Al, Cu or Ru, a line moved by 0.02 eV on average and 0.07 at most with the holes twice as far apart, at the same coverage (6 holes, in PBEsol); by 0.01 eV on average and 0.02 at most with a finer k-mesh (6 holes, in PBEsol); by 0.04 eV on average and 0.14 at most with a cutoff of 600 eV and exact projectors (6 holes, in r²SCAN). At the top of a tall species the holes' distance moved one by 0.11 eV. No thicker slab of a metal was tested. No shift of a surface species from a free molecule was checked against measurements, and such a one also has the error of the face's vacuum level. The lines are for this coverage, and include the field of the species in the other cells. In three PBEsol tests outside metals, a quarter of the coverage moved a line by 0.14 to 0.37 eV, or 14 to 27% of the species' change to the vacuum level. A line also depends on its structure: bonds 0.02 Å shorter moved one molecule's Hf 4f by 0.22 eV.", "substrate": {"about": "Its own lines are of a hole in a supercell of 64 atoms of the bulk crystal, at the slab's calculated lattice. The scales' crystals have lattices of their own, so even a pure metal's line can differ a little from the one that sets its scale.", "binding_energy_eV": {"Mo 3d5/2": {"r²SCAN": 227.9, "RPBE": 227.9, "PBEsol": 227.9}}, "clean_face's_work_function_eV": {"r²SCAN": 4.63, "RPBE": 4.45, "PBEsol": 4.74}, "work_function_with_the_species_in_r²SCAN_eV": 3.04}, "lines": [{"line": "Ta 4f7/2", "atom": "Ta1", "which_is": "Ta in C8H24N4Ta, bonded to 4 N, and to 2 Mo of the surface", "atoms_like_it_with_itself": 1, "bond_lengths_ang": {"N": [2.05, 2.08, 2.15, 2.35], "surface Mo": [2.87, 3.5]}, "height_over_the_clean_face's_outermost_heavy_atom_ang": 2.6, "binding_energy_eV": {"r²SCAN": 23.65, "RPBE": 23.49, "PBEsol": 23.43}, "shifts": [{"from": "free Ta(NMe2)5's Ta bonded to 5 N", "eV": {"r²SCAN": -1.09, "RPBE": -1.07, "PBEsol": -0.73}, "initial-state_part_in_r²SCAN_eV": 1.56, "final-state_part_in_r²SCAN_eV": -2.65}], "in_r²SCAN": {"bader_charge_without_and_with_the_hole_e": [1.86, 1.32], "species'_gain_of_bader_electrons_with_the_hole": 1.25, "correction_for_the_hole's_images_already_included_eV": 0.0}}, {"line": "N 1s", "atom": "N2", "which_is": "N in C2H6N, bonded to 2 C, and to 2 Mo of the surface", "atoms_like_it_with_itself": 1, "bond_lengths_ang": {"C": [1.46, 1.47], "surface Mo": [2.16, 2.25]}, "height_over_the_clean_face's_outermost_heavy_atom_ang": 1.9, "binding_energy_eV": {"r²SCAN": 398.48, "RPBE": 398.53, "PBEsol": 398.68}, "shifts": [{"from": "free Ta(NMe2)5's N bonded to 2 C and Ta (the mean of 5 such atoms, at 402.88 eV in r²SCAN, which lie from 402.74 to 403.32)", "eV": {"r²SCAN": 0.22, "RPBE": 0.14, "PBEsol": 0.37}, "initial-state_part_in_r²SCAN_eV": 2.36, "final-state_part_in_r²SCAN_eV": -2.14}], "in_r²SCAN": {"bader_charge_without_and_with_the_hole_e": [-1.22, -1.2], "species'_gain_of_bader_electrons_with_the_hole": 0.65, "correction_for_the_hole's_images_already_included_eV": 0.0}}, {"line": "C 1s", "atom": "C3", "which_is": "C in C8H24N4Ta, bonded to 3 H and N", "atoms_like_it_with_itself": 8, "bond_lengths_ang": {"H": [1.09, 1.1, 1.1], "N": [1.45]}, "height_over_the_clean_face's_outermost_heavy_atom_ang": 5.3, "doubt": "With a hole in every cell the work function is under 2 eV, so the species probably draws too many electrons. In one such test, putting the holes twice as far apart cut those by 30%, and the line by 0.11 eV. The hole draws much of an electron from the slab, although it lies over 4 Å above the surface. That state may be weak in a spectrum, whose main line would then lie higher.", "binding_energy_eV": {"r²SCAN": 286.09, "RPBE": 286.03, "PBEsol": 286.03}, "shifts": [{"from": "free Ta(NMe2)5's C bonded to 3 H and N", "eV": {"r²SCAN": 0.05, "RPBE": -0.11, "PBEsol": 0.13}, "initial-state_part_in_r²SCAN_eV": 1.57, "final-state_part_in_r²SCAN_eV": -1.52}], "in_r²SCAN": {"bader_charge_without_and_with_the_hole_e": [0.44, -0.74], "species'_gain_of_bader_electrons_with_the_hole": 0.82, "range_of_the_like_atoms'_initial-state_shifts_from_this_one_eV": [-0.2, 0.94], "correction_for_the_hole's_images_already_included_eV": -0.11}}, {"line": "N 1s", "atom": "N4", "which_is": "N in C8H24N4Ta, bonded to 2 C and Ta, and to Mo of the surface", "atoms_like_it_with_itself": 1, "bond_lengths_ang": {"C": [1.45, 1.47], "Ta": [2.35], "surface Mo": [2.19]}, "height_over_the_clean_face's_outermost_heavy_atom_ang": 2.3, "binding_energy_eV": {"r²SCAN": 398.61, "RPBE": 398.62, "PBEsol": 398.78}, "shifts": [{"from": "free Ta(NMe2)5's N bonded to 2 C and Ta (the mean of 5 such atoms, at 402.88 eV in r²SCAN, which lie from 402.74 to 403.32)", "eV": {"r²SCAN": 0.36, "RPBE": 0.24, "PBEsol": 0.47}, "initial-state_part_in_r²SCAN_eV": 2.44, "final-state_part_in_r²SCAN_eV": -2.08}], "in_r²SCAN": {"bader_charge_without_and_with_the_hole_e": [-1.24, -1.21], "species'_gain_of_bader_electrons_with_the_hole": 0.7, "correction_for_the_hole's_images_already_included_eV": -0.01}}, {"line": "N 1s", "atom": "N5", "which_is": "N in C8H24N4Ta, bonded to 2 C and Ta, and to Mo of the surface", "atoms_like_it_with_itself": 1, "bond_lengths_ang": {"C": [1.46, 1.47], "Ta": [2.15], "surface Mo": [2.27]}, "height_over_the_clean_face's_outermost_heavy_atom_ang": 2.4, "binding_energy_eV": {"r²SCAN": 398.96, "RPBE": 398.97, "PBEsol": 399.12}, "shifts": [{"from": "free Ta(NMe2)5's N bonded to 2 C and Ta (the mean of 5 such atoms, at 402.88 eV in r²SCAN, which lie from 402.74 to 403.32)", "eV": {"r²SCAN": 0.71, "RPBE": 0.59, "PBEsol": 0.8}, "initial-state_part_in_r²SCAN_eV": 2.79, "final-state_part_in_r²SCAN_eV": -2.08}], "in_r²SCAN": {"bader_charge_without_and_with_the_hole_e": [-1.25, -1.21], "species'_gain_of_bader_electrons_with_the_hole": 0.74, "correction_for_the_hole's_images_already_included_eV": -0.01}}, {"line": "N 1s", "atom": "N6", "which_is": "N in C8H24N4Ta, bonded to 2 C and Ta", "atoms_like_it_with_itself": 2, "bond_lengths_ang": {"C": [1.45, 1.45], "Ta": [2.08]}, "height_over_the_clean_face's_outermost_heavy_atom_ang": 4.5, "doubt": "With a hole in every cell the work function is under 2 eV, so the species probably draws too many electrons. In one such test, putting the holes twice as far apart cut those by 30%, and the line by 0.11 eV. The hole draws much of an electron from the slab, although it lies over 4 Å above the surface. That state may be weak in a spectrum, whose main line would then lie higher.", "binding_energy_eV": {"r²SCAN": 398.04, "RPBE": 398.06, "PBEsol": 398.24}, "shifts": [{"from": "free Ta(NMe2)5's N bonded to 2 C and Ta (the mean of 5 such atoms, at 402.88 eV in r²SCAN, which lie from 402.74 to 403.32)", "eV": {"r²SCAN": -0.21, "RPBE": -0.32, "PBEsol": -0.07}, "initial-state_part_in_r²SCAN_eV": 1.51, "final-state_part_in_r²SCAN_eV": -1.72}], "in_r²SCAN": {"bader_charge_without_and_with_the_hole_e": [-1.22, -1.18], "species'_gain_of_bader_electrons_with_the_hole": 0.88, "range_of_the_like_atoms'_initial-state_shifts_from_this_one_eV": [0.0, 0.21], "correction_for_the_hole's_images_already_included_eV": -0.08}}, {"line": "C 1s", "atom": "C7", "which_is": "C in C2H6N, bonded to 3 H and N", "atoms_like_it_with_itself": 2, "bond_lengths_ang": {"H": [1.09, 1.1, 1.1], "N": [1.46]}, "height_over_the_clean_face's_outermost_heavy_atom_ang": 2.7, "binding_energy_eV": {"r²SCAN": 285.43, "RPBE": 285.37, "PBEsol": 285.34}, "shifts": [{"from": "free Ta(NMe2)5's C bonded to 3 H and N", "eV": {"r²SCAN": -0.6, "RPBE": -0.77, "PBEsol": -0.57}, "initial-state_part_in_r²SCAN_eV": 1.82, "final-state_part_in_r²SCAN_eV": -2.42}], "in_r²SCAN": {"bader_charge_without_and_with_the_hole_e": [0.35, -0.77], "species'_gain_of_bader_electrons_with_the_hole": 0.65, "range_of_the_like_atoms'_initial-state_shifts_from_this_one_eV": [0.0, 0.06], "correction_for_the_hole's_images_already_included_eV": -0.01}}, {"line": "Mo 3d5/2", "atom": "Mo8", "which_is": "surface Mo bonded to 10 Mo, and to N and Ta of the species", "atoms_like_it_with_itself": 1, "bond_lengths_ang": {"Mo": "2.61 to 3.26", "species N": [2.25], "species Ta": [3.5]}, "height_over_the_clean_face's_outermost_heavy_atom_ang": 0.2, "binding_energy_eV": {"r²SCAN": 227.86, "RPBE": 227.85, "PBEsol": 227.85}, "shifts": [{"from": "the substrate's own line", "eV": {"r²SCAN": -0.03, "RPBE": -0.05, "PBEsol": -0.04}, "initial-state_part_in_r²SCAN_eV": 0.07, "final-state_part_in_r²SCAN_eV": -0.1}], "in_r²SCAN": {"bader_charge_without_and_with_the_hole_e": [0.25, -0.19], "correction_for_the_hole's_images_already_included_eV": 0.0}}, {"line": "Mo 3d5/2", "atom": "Mo9", "which_is": "surface Mo bonded to H and 10 Mo", "atoms_like_it_with_itself": 1, "bond_lengths_ang": {"H": [2.11], "Mo": "2.63 to 3.18"}, "height_over_the_clean_face's_outermost_heavy_atom_ang": 0.0, "binding_energy_eV": {"r²SCAN": 227.6, "RPBE": 227.6, "PBEsol": 227.61}, "shifts": [{"from": "the substrate's own line", "eV": {"r²SCAN": -0.29, "RPBE": -0.3, "PBEsol": -0.29}, "initial-state_part_in_r²SCAN_eV": -0.18, "final-state_part_in_r²SCAN_eV": -0.11}], "in_r²SCAN": {"bader_charge_without_and_with_the_hole_e": [-0.04, -0.47], "correction_for_the_hole's_images_already_included_eV": 0.0}}, {"line": "Mo 3d5/2", "atom": "Mo10", "which_is": "surface Mo bonded to 10 Mo, and to N of the species", "atoms_like_it_with_itself": 3, "bond_lengths_ang": {"Mo": "2.70 to 3.18", "species N": [2.27]}, "height_over_the_clean_face's_outermost_heavy_atom_ang": 0.1, "binding_energy_eV": {"r²SCAN": 227.72, "RPBE": 227.72, "PBEsol": 227.72}, "shifts": [{"from": "the substrate's own line", "eV": {"r²SCAN": -0.17, "RPBE": -0.18, "PBEsol": -0.18}, "initial-state_part_in_r²SCAN_eV": -0.06, "final-state_part_in_r²SCAN_eV": -0.11}], "in_r²SCAN": {"bader_charge_without_and_with_the_hole_e": [0.17, -0.29], "range_of_the_like_atoms'_initial-state_shifts_from_this_one_eV": [0.0, 0.08], "correction_for_the_hole's_images_already_included_eV": 0.0}}, {"line": "Mo 3d5/2", "atom": "Mo11", "which_is": "surface Mo bonded to 10 Mo, and to Ta of the species", "atoms_like_it_with_itself": 1, "bond_lengths_ang": {"Mo": "2.61 to 3.13", "species Ta": [2.87]}, "height_over_the_clean_face's_outermost_heavy_atom_ang": 0.1, "binding_energy_eV": {"r²SCAN": 227.61, "RPBE": 227.61, "PBEsol": 227.61}, "shifts": [{"from": "the substrate's own line", "eV": {"r²SCAN": -0.29, "RPBE": -0.29, "PBEsol": -0.29}, "initial-state_part_in_r²SCAN_eV": -0.26, "final-state_part_in_r²SCAN_eV": -0.03}], "in_r²SCAN": {"bader_charge_without_and_with_the_hole_e": [-0.09, -0.56], "correction_for_the_hole's_images_already_included_eV": 0.0}}], "agreement_of_the_functionals": {"shifts_whose_sign_they_agree_on": 8, "shifts_whose_sign_they_disagree_on": 1, "other_shifts_within_0.1_eV_of_zero_in_one_or_more": 2, "their_mean_span": "0.16 eV, or 43% of the shifts' mean size"}, "clean_face's_top_atoms'_binding_energies_in_r²SCAN_eV": ["Mo bonded to 10 Mo, 0.0 Å deep: 227.71", "Mo bonded to 14 Mo, 2.1 Å deep: 228.03"], "structure": {"about": "In Å, with z along the outward normal. The atoms with lines are numbered, and the rest of the species and the slab's nearest atoms follow.", "cell_ang": [[10.891, 0.0, 0.0], [-3.63, 10.268, 0.0], [0.0, 0.0, 23.0]], "atoms": ["Ta1 0.00 0.00 0.00", "N2 3.53 -1.75 -0.71", "C3 -0.80 -1.37 2.69", "N4 -1.04 -2.09 -0.26", "N5 -1.79 1.17 -0.19", "N6 0.27 -0.77 1.91", "C7 3.82 -0.59 0.13", "Mo8 2.01 -1.61 -2.36", "Mo9 -3.49 -1.74 -2.59", "Mo10 -1.60 0.81 -2.43", "Mo11 1.10 0.83 -2.51", "C 0.50 2.12 2.11", "N 0.99 1.59 0.84", "C 2.16 2.38 0.51", "H 0.24 3.18 2.00", "H -0.39 1.58 2.46", "H 1.26 2.06 2.90", "H 2.65 2.00 -0.38", "H 2.88 2.37 1.34", "H 1.90 3.44 0.33", "C -2.98 0.71 0.55", "C -1.74 2.61 0.06", "H -2.87 0.95 1.62", "H -3.14 -0.35 0.44", "H -3.87 1.23 0.18", "H -0.80 3.06 -0.27", "H -1.86 2.85 1.13", "H -2.63 3.12 -0.40", "C 3.49 -2.91 0.19", "H 3.11 -3.82 -0.31", "H 2.81 -2.72 1.04", "H 4.48 -3.15 0.58", "H 2.95 -0.30 0.73", "H 4.12 0.30 -0.46", "H 4.67 -0.80 0.79", "C 1.40 -0.63 2.81", "H -1.71 -1.48 2.11", "H -1.04 -0.73 3.55", "H -0.53 -2.35 3.10", "H 1.85 -1.61 3.03", "H 2.17 0.01 2.38", "H 1.09 -0.19 3.77", "C -0.20 -3.18 0.26", "C -2.40 -2.53 -0.06", "H 0.85 -2.92 0.23", "H -0.48 -3.45 1.28", "H -0.38 -4.12 -0.33", "H -2.56 -3.57 -0.43", "H -2.70 -2.58 1.00", "H -3.17 -1.86 -0.51", "Mo 4.74 -1.83 -2.50", "Mo -2.56 3.42 -2.56", "Mo -0.67 -1.74 -2.40", "Mo 3.85 0.84 -2.61", "Mo 0.23 -4.31 -2.55", "Mo -2.52 -4.34 -2.62", "Mo 2.92 -4.31 -2.61", "Mo 0.22 3.38 -2.62", "Mo 2.91 3.38 -2.57", "Mo -4.34 -3.02 -4.71", "Mo -2.49 -0.48 -4.69", "Mo 0.21 -0.45 -4.70", "Mo -4.34 0.82 -2.60", "Mo 2.04 2.12 -4.73", "Mo 2.94 -0.47 -4.68", "Mo -0.70 2.11 -4.70", "Mo 1.08 -3.00 -4.68", "Mo -5.22 -0.46 -4.71", "Mo -1.60 -3.02 -4.70", "Mo -5.25 -4.33 -2.60", "Mo -3.40 2.10 -4.69", "Mo 3.82 -3.01 -4.69", "Mo -5.23 3.39 -2.57"]}, "run_times": ["the ground state of a slab in VASP, in PBEsol and then RPBE and then r²SCAN (110 atoms): 2,796 s on 16 vCPUs (AMD EPYC).", "a core hole of a slab in VASP, in PBEsol and then RPBE and then r²SCAN, 10 runs (110 atoms): 2,340 to 5,356 s each on 16 vCPUs (AMD EPYC, Intel Xeon).", "a ground state or a core hole in VASP, with no result as it passed its time limit: 25,204 s on 16 vCPUs (Intel Xeon).", "a core hole of a slab in VASP, in PBEsol and then RPBE and then r²SCAN (110 atoms): 2,842 s on 32 vCPUs (AMD EPYC)."]}